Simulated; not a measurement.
{"formula": "Zr2Pd9Cu", "space_group": "P4/mmm", "property": "relaxed structure and formation energy", "method": {"name": "r²SCAN", "program": "dft", "known_error": "On alloys and other crystals with few anions or none in our tests, it missed measured formation enthalpies by 0.05 eV per atom and volumes by 1.5% on average. Its competing phases and elements may have used any of our builds. Put on one zero, their energies agreed within 0.13 meV per atom in nine of ten, but about one magnetic run in fifty ended in another state."}, "notes": ["A learned potential took the relaxation's first steps, and DFT finished it. No distortion of lower symmetry was looked for, except any that an order of spins or orbitals brings, so the crystal may be unstable against one.", "The hull is built from a list of measured and predicted phases of these elements, in the same method. Most of those were relaxed by a learned potential and then loosely by DFT, which in a few left the potential's cell as it was.", "In our tests the cohesive energies of 22 transition metals missed by 0.4 eV per atom on average, and a compound carries its elements' errors in proportion.", "The states at the Fermi level are averaged over about 0.1 eV.", "A label such as Pd1 counts that element's sites, in the structure's order.", "The formation energy is relative to ω-Zr (lower in r²SCAN than its usual form), fcc Pd (ferromagnetic in r²SCAN, unlike the real metal; the moments lower that metal by about 10 meV per Pd atom) and fcc Cu.", "Our list of phases has no other structure of this formula, so none was compared."], "structure": {"cell": {"a": 3.973, "c": 11.744}, "sites": [["Zr", "2g", 0, 0, 0.3243], ["Pd", "1c", 0.5, 0.5, 0], ["Pd", "2e", 0, 0.5, 0.5], ["Pd", "2h", 0.5, 0.5, 0.332], ["Pd", "4i", 0, 0.5, 0.1621], ["Cu", "1a", 0, 0, 0]], "relaxed_in": "r²SCAN", "before_relaxation": {"source": "a calculated one from the Alexandria database", "space_group": "P4/mmm", "cell": {"a": 4.021, "c": 11.83}, "sites": [["Zr", "2g", 0, 0, 0.3242], ["Pd", "1c", 0.5, 0.5, 0], ["Pd", "2e", 0, 0.5, 0.5], ["Pd", "2h", 0.5, 0.5, 0.3318], ["Pd", "4i", 0, 0.5, 0.1619], ["Cu", "1a", 0, 0, 0]]}}, "values": {"formation_energy_eV_per_atom": -0.6, "energy_above_hull_meV_per_atom": 12, "cohesive_energy_eV_per_atom": 4.95, "band_gap_eV": 0.0, "states_at_fermi_level_per_eV_per_atom": 0.48, "unenhanced_sommerfeld_coefficient_mJ_per_K2_per_mol_of_atoms": 1.13, "density_g_per_cm3": 10.78, "volume_Å3_per_atom": 15.45, "magnetic_order": "none", "dimensions_of_bonding": 3, "is_polar": false, "nearest_neighbours_Å": {"Pd–Cu": 2.75, "Pd–Pd": 2.75, "Zr–Pd": 2.75}, "neighbours": {"Zr": "12 Pd (4 at 2.75, 4 at 2.81 and 4 at 2.86 Å) [cuboctahedron]", "Pd1": "8 Pd at 2.75 Å and 4 Cu at 2.81 Å [cuboctahedron]", "Pd2": "8 Pd (4 at 2.80 and 4 at 2.81 Å) and 4 Zr at 2.86 Å [cuboctahedron]", "Pd3": "8 Pd (4 at 2.80 and 4 at 2.82 Å) and 4 Zr at 2.81 Å [cuboctahedron]", "Pd4": "8 Pd (2 at 2.75, 4 at 2.81 and 2 at 2.82 Å), 2 Cu at 2.75 Å and 2 Zr at 2.75 Å [cuboctahedron]", "Cu": "12 Pd (8 at 2.75 and 4 at 2.81 Å) [cuboctahedron]"}, "shortest_distances_of_other_pairs_Å": {"Zr–Cu": 3.81, "Zr–Zr": 3.97, "Cu–Cu": 3.97}, "lowest_mixture_of_other_formulas": [{"formula": "ZrPd5", "space_group": "Cmmm", "share_of_atoms": 0.562, "formation_energy_eV_per_atom": -0.617, "structure_is_by_analogy": true}, {"formula": "ZrPd3", "space_group": "P6_3/mmc", "share_of_atoms": 0.292, "formation_energy_eV_per_atom": -0.847, "structure_is_from": "the Materials Project"}, {"formula": "Pd3Cu4", "space_group": "R-3", "share_of_atoms": 0.146, "formation_energy_eV_per_atom": -0.121, "structure_is_from": "Alexandria"}], "energy_above_that_mixture_meV_per_atom": 12}, "notes_on_the_results": {"notes": ["The relaxed crystal is itself among the listed phases, one from Alexandria.", "No lower state came from starting with parallel or opposed spins."]}, "run_times": {"relaxation_and_ground_state": ["The learned potential PET-MAD, first guess at the structure, which DFT may not use (12 atoms): 11 s on 4 vCPUs (AMD EPYC).", "r²SCAN single point, 9 runs (12 atoms): from 9 s (256 k-points, light settings) to 20 s (243 k-points, spin-polarised, light settings) on 4 vCPUs, summing to 2.3 min.", "r²SCAN single point, 3 runs (24 atoms, spin-polarised, light settings): from 9 s (100 k-points) to 28 s (128 k-points) on 16 vCPUs (AMD EPYC), summing to 52 s.", "r²SCAN relaxation (12 atoms, 196 k-points, 5 steps): 9 s on 16 vCPUs (AMD EPYC).", "r²SCAN single point with band energies (12 atoms, 256 k-points, bands at 126 k-points): 10 s on 16 vCPUs (AMD EPYC).", "Together these used 29 vCPU-minutes."]}}